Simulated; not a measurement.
{"material": "amorphous SiO₂/largely crystalline HfO₂ with an oxide layer of 50% Rb and 50% Zr", "family": "dipole layers between amorphous silica and largely crystalline hafnia", "design": {"dopant": "Rb", "codopant": "Zr", "share": 50}, "added_cations_1e14_per_cm2": {"Rb": 3.63, "Zr": 3.63}, "method": "Learned potentials made this structure. NEP89 quenched the two films, and PET-MAD relaxed them, and then, with every mass set to 25 u, melted the middle of the stack at 5000 K, held it at 3200 K for 4.5 ps, cooled it to 1400 K in 9 ps and then to 100 K, and relaxed it. r²SCAN at 500 eV (PAW, Γ point, dipole correction) then relaxed it for up to 12 steps, towards 0.12 eV/Å. Atoms tagged 0 stayed where the potentials put them, and those tagged 2 moved as one body. The undoped stacks' and crystalline oxides' values were calculated beforehand in the DFT code, with the same PAW files. A threshold shift is the vacuum step of a blank, which is the same stack with a layer of HfO₂, less this stack's.", "check_against_measurements": "This method missed its check: for six elements, differences between mean shifts were 0.32 V off, where 0.25 was allowed and predicting no change gives 0.44. That supports a large change's direction, and not its size. The other quantities are unchecked. No measured shift was compared for Rb. No measured shift was compared for Zr.", "limits": "There is no silicon channel, gate metal or fixed charge, and the layer was put at the interface by hand. The potentials have no explicit long-range electrostatics. PET-MAD's energies favour large dipoles more than r²SCAN's do, so it probably exaggerates differences between layers. The slab's free faces can set its gap. The melt's height is fixed by an assumed volume for each oxide, which the added thickness mostly repeats.", "note": "This is one small glass. Its step scatters from glass to glass by 0.6 to 1.2 V, depending on the layer, so only the mean of many is a prediction. A state's shares are as the DFT code divides it among the atoms, and another division would give other shares.", "zero_of_the_shifts": "The blank only adds HfO₂ to HfO₂, which should shift nothing, yet its vacuum step lies 0.26 ± 0.05 V from that of the stack with no layer, for an unknown cause. So the zero of these shifts is unsure by about that much, and those from the blank were mostly more negative than the measured ones.", "threshold_shift_of_all_cells_V": {"mean": -1.13, "standard_error": 0.084, "cells": 127, "mean_from_the_stack_with_no_layer": -0.869}, "r2SCAN": {"vacuum_step_hafnia_less_silica_eV": -0.844, "slab_gap_eV": 3.109, "highest_filled_state_shares": {"O": 0.94, "Si": 0.05, "Hf": 0.0, "Zr": 0.0, "Rb": 0.01}, "lowest_empty_state_shares": {"O": 0.35, "Si": 0.01, "Hf": 0.15, "Zr": 0.48, "Rb": 0.01}, "threshold_shift_V": -0.7, "largest_force_left_eV_per_angstrom": 0.097, "dopants": {"Rb": {"effective_coordination_number": 5.29, "oxygen_bond_angstrom": 2.931, "share_of_its_oxygens_on_Si": 0.74, "share_of_its_oxygens_on_Hf": 0.3}, "Zr": {"effective_coordination_number": 4.81, "oxygen_bond_angstrom": 2.063, "share_of_its_oxygens_on_Si": 0.28, "share_of_its_oxygens_on_Hf": 0.67}}, "Si_O_Si_bridges": 43, "oxygens_on_one_Si": 10, "O_O_bonds": 0}, "structure_from_the_learned_potentials": {"cell_angstrom": [10.5, 10.5, 29.0], "elements": "O Si Si Si O O O Si O O O O O O O Si O O Si Si O O Si O O Si O O Si O Si O Si O Si O O O Si O O O O O Si Si O O O Si O O O O Si O O Si O O O O O Si O Si O Si Si Si O O O O O Hf O Hf O O Hf Hf Hf Hf Hf O O O Hf O O O O Hf O Hf O O O O O O O O O O O O O Hf O Hf Hf O Hf Hf O O O O Hf Hf O O O Hf O O Hf O Hf Hf Hf O O O Hf O O O O Hf O O Zr Zr O Rb O O Rb Zr O Rb O O O Rb O Zr O O", "tags": "111010100110101011000100100011101000011111101111011010101000010100111010111121111111212121222221221212221222122122211111211122211122221122122121111111111111111111", "positions_angstrom": [[1.688, 7.941, 9.771], [5.505, 9.439, 9.707], [3.086, 8.256, 10.47], [6.634, 8.382, 7.302], [6.676, 4.082, 14.15], [3.826, 2.789, 8.617], [5.841, 9.314, 11.283], [9.465, 2.589, 8.07], [0.504, 2.255, 7.606], [0.053, 5.533, 13.246], [4.314, 4.829, 10.284], [0.215, 10.23, 7.564], [4.265, 8.44, 9.354], [9.564, 5.928, 5.883], [4.947, 0.471, 9.516], [0.152, 10.073, 5.928], [1.673, 3.717, 9.728], [8.004, 6.204, 13.397], [8.408, 1.641, 5.633], [4.251, 2.934, 7.078], [5.741, 6.997, 7.304], [4.472, 8.6, 13.439], [5.97, 5.375, 7.225], [7.142, 5.053, 6.161], [6.759, 4.825, 11.46], [5.689, 0.572, 5.895], [8.088, 7.968, 6.759], [10.138, 7.206, 8.193], [0.536, 2.648, 10.253], [3.457, 7.095, 11.549], [5.898, 4.393, 10.147], [8.391, 1.663, 7.268], [4.566, 1.978, 9.845], [6.766, 9.087, 8.744], [2.854, 0.858, 5.941], [1.548, 0.157, 5.269], [4.211, 0.313, 5.225], [1.167, 1.158, 9.82], [0.08, 7.4, 9.796], [9.144, 4.976, 15.463], [5.967, 2.754, 10.164], [9.749, 7.523, 14.888], [3.549, 2.465, 11.055], [4.683, 4.481, 6.778], [0.627, 4.948, 11.851], [4.045, 7.068, 13.06], [2.961, 6.532, 14.102], [9.496, 2.498, 9.677], [3.076, 2.492, 6.016], [6.707, 5.281, 13.059], [0.222, 5.893, 10.603], [6.43, 4.784, 8.661], [9.715, 8.377, 10.637], [9.149, 4.119, 7.674], [9.384, 6.07, 14.258], [2.651, 0.53, 7.551], [3.207, 9.626, 11.414], [9.586, 7.378, 6.66], [9.504, 0.503, 5.235], [8.792, 3.213, 5.234], [6.974, 1.133, 5.044], [4.992, 0.696, 12.922], [6.045, 9.573, 6.39], [4.62, 9.812, 12.329], [5.433, 1.809, 6.932], [8.686, 4.574, 6.18], [0.153, 3.326, 11.707], [2.471, 0.212, 16.426], [2.978, 3.985, 10.703], [1.196, 0.878, 8.185], [2.53, 10.178, 17.998], [10.424, 8.464, 5.762], [8.482, 2.698, 20.356], [10.228, 2.563, 18.301], [1.399, 2.649, 20.298], [8.399, 6.517, 18.682], [10.185, 1.294, 22.14], [3.261, 3.891, 19.783], [4.973, 7.969, 20.267], [8.429, 5.183, 20.096], [5.036, 1.39, 17.836], [10.144, 3.921, 19.894], [10.123, 9.282, 19.848], [6.568, 9.304, 19.65], [6.685, 5.073, 23.529], [1.297, 7.89, 20.244], [4.936, 9.025, 23.893], [5.034, 2.681, 20.287], [4.936, 7.657, 22.423], [1.401, 5.098, 20.082], [3.181, 3.822, 21.943], [6.685, 6.54, 22.134], [10.188, 3.822, 21.946], [10.184, 5.071, 23.532], [3.183, 1.293, 22.138], [8.472, 0.812, 17.678], [4.932, 3.775, 23.894], [1.438, 9.021, 23.895], [5.043, 5.08, 19.702], [10.184, 6.541, 22.138], [3.245, 2.307, 18.506], [1.437, 3.774, 23.906], [1.434, 0.964, 23.955], [8.435, 0.968, 23.954], [4.81, 10.433, 19.511], [8.431, 6.219, 23.952], [6.692, 3.82, 21.946], [4.936, 0.966, 23.947], [2.961, 5.203, 18.109], [4.936, 2.407, 22.422], [6.692, 9.07, 21.94], [1.385, 1.324, 18.706], [1.434, 7.656, 22.42], [1.434, 6.218, 23.953], [8.436, 7.658, 22.421], [1.411, 6.547, 18.698], [8.847, 9.945, 16.207], [1.519, 1.544, 16.567], [10.161, 5.166, 18.088], [1.397, 7.009, 16.651], [10.185, 10.318, 23.526], [3.161, 9.262, 19.815], [1.397, 10.418, 20.203], [4.725, 6.31, 16.462], [3.187, 6.542, 22.138], [6.687, 10.321, 23.525], [10.187, 9.07, 21.939], [10.378, 10.41, 18.109], [6.77, 3.749, 19.792], [8.447, 7.885, 20.26], [1.434, 2.409, 22.429], [8.437, 2.411, 22.427], [3.184, 10.318, 23.525], [8.44, 3.776, 23.904], [6.599, 10.438, 17.748], [5.27, 2.889, 16.406], [3.184, 5.07, 23.53], [6.689, 1.292, 22.135], [8.359, 10.378, 19.618], [4.937, 6.218, 23.956], [8.438, 9.024, 23.896], [4.881, 6.588, 18.426], [3.184, 9.07, 21.938], [3.184, 7.685, 18.546], [10.447, 8.767, 16.353], [6.987, 3.737, 16.229], [1.592, 9.653, 15.549], [7.52, 1.618, 12.163], [8.62, 2.461, 16.227], [1.574, 4.218, 15.7], [3.629, 2.605, 14.135], [10.395, 3.697, 16.526], [4.045, 0.503, 16.191], [0.632, 9.108, 12.727], [2.267, 4.7, 11.982], [5.373, 6.168, 13.179], [6.906, 2.395, 18.236], [6.347, 8.798, 15.466], [7.109, 5.046, 17.843], [2.806, 5.83, 15.955], [10.032, 7.814, 18.243], [6.694, 7.68, 18.321]]}, "structure_after_r2SCAN": {"cell_angstrom": [10.5, 10.5, 29.0], "elements": "O Si Si Si O O O Si O O O O O O O Si O O Si Si O O Si O O Si O O Si O Si O Si O Si O O O Si O O O O O Si Si O O O Si O O O O Si O O Si O O O O O Si O Si O Si Si Si O O O O O Hf O Hf O O Hf Hf Hf Hf Hf O O O Hf O O O O Hf O Hf O O O O O O O O O O O O O Hf O Hf Hf O Hf Hf O O O O Hf Hf O O O Hf O O Hf O Hf Hf Hf O O O Hf O O O O Hf O O Zr Zr O Rb O O Rb Zr O Rb O O O Rb O Zr O O", "tags": "111010100110101011000100100011101000011111101111011010101000010100111010111121111111212121222221221212221222122122211111211122211122221122122121111111111111111111", "positions_angstrom": [[1.615, 8.043, 9.756], [5.486, 9.45, 9.674], [3.044, 8.312, 10.399], [6.634, 8.382, 7.302], [6.644, 4.05, 14.008], [3.826, 2.789, 8.617], [5.804, 9.276, 11.245], [9.465, 2.589, 8.07], [0.504, 2.255, 7.606], [-0.064, 5.524, 13.156], [4.306, 4.821, 10.272], [0.215, 10.23, 7.564], [4.21, 8.512, 9.271], [9.564, 5.928, 5.883], [4.961, 0.492, 9.501], [0.152, 10.073, 5.928], [1.672, 3.709, 9.695], [7.878, 6.275, 13.365], [8.408, 1.641, 5.633], [4.251, 2.934, 7.078], [5.741, 6.997, 7.304], [4.441, 8.57, 13.366], [5.97, 5.375, 7.225], [7.142, 5.053, 6.161], [6.774, 4.882, 11.394], [5.689, 0.572, 5.895], [8.088, 7.968, 6.759], [10.138, 7.206, 8.193], [0.54, 2.65, 10.237], [3.444, 7.113, 11.414], [5.889, 4.397, 10.133], [8.391, 1.663, 7.268], [4.562, 1.986, 9.854], [6.766, 9.087, 8.744], [2.854, 0.858, 5.941], [1.548, 0.157, 5.269], [4.211, 0.313, 5.225], [1.153, 1.149, 9.82], [0.046, 7.4, 9.792], [9.046, 4.998, 15.353], [5.959, 2.761, 10.192], [9.688, 7.545, 14.774], [3.526, 2.465, 11.048], [4.683, 4.481, 6.778], [0.613, 4.955, 11.812], [3.968, 7.064, 12.946], [2.822, 6.573, 13.933], [9.499, 2.508, 9.672], [3.076, 2.492, 6.016], [6.638, 5.297, 12.983], [0.27, 5.886, 10.541], [6.43, 4.784, 8.661], [9.621, 8.3, 10.648], [9.149, 4.119, 7.674], [9.292, 6.104, 14.164], [2.651, 0.53, 7.551], [3.185, 9.657, 11.37], [9.586, 7.378, 6.66], [9.504, 0.503, 5.235], [8.792, 3.213, 5.234], [6.974, 1.133, 5.044], [4.988, 0.678, 12.878], [6.045, 9.573, 6.39], [4.598, 9.799, 12.285], [5.433, 1.809, 6.932], [8.686, 4.574, 6.18], [0.172, 3.315, 11.694], [2.453, 0.19, 16.214], [2.966, 3.987, 10.682], [1.196, 0.878, 8.185], [2.447, 10.113, 17.77], [10.424, 8.464, 5.762], [8.457, 2.689, 20.125], [10.213, 2.568, 18.078], [1.364, 2.641, 20.074], [8.377, 6.508, 18.477], [10.156, 1.285, 21.914], [3.222, 3.873, 19.559], [4.956, 7.954, 20.043], [8.397, 5.185, 19.894], [5.018, 1.389, 17.65], [10.114, 3.914, 19.678], [10.085, 9.278, 19.634], [6.538, 9.294, 19.429], [6.656, 5.064, 23.303], [1.264, 7.89, 20.025], [4.908, 9.016, 23.667], [5.024, 2.652, 20.036], [4.908, 7.648, 22.197], [1.372, 5.097, 19.893], [3.152, 3.813, 21.717], [6.656, 6.532, 21.908], [10.16, 3.813, 21.72], [10.156, 5.062, 23.306], [3.154, 1.284, 21.912], [8.438, 0.798, 17.443], [4.904, 3.766, 23.667], [1.409, 9.012, 23.669], [5.005, 5.057, 19.494], [10.155, 6.532, 21.912], [3.206, 2.268, 18.311], [1.408, 3.766, 23.679], [1.406, 0.955, 23.729], [8.406, 0.959, 23.728], [4.77, 10.407, 19.287], [8.403, 6.21, 23.726], [6.663, 3.811, 21.72], [4.907, 0.957, 23.721], [2.92, 5.172, 17.907], [4.907, 2.398, 22.196], [6.664, 9.061, 21.714], [1.349, 1.312, 18.486], [1.406, 7.647, 22.194], [1.405, 6.209, 23.726], [8.407, 7.649, 22.195], [1.375, 6.534, 18.505], [8.838, 9.983, 15.949], [1.506, 1.527, 16.35], [10.135, 5.167, 17.897], [1.377, 7.044, 16.47], [10.156, 10.309, 23.3], [3.119, 9.247, 19.592], [1.36, 10.418, 19.989], [4.673, 6.332, 16.262], [3.158, 6.533, 21.912], [6.659, 10.312, 23.299], [10.158, 9.062, 21.713], [10.335, 10.403, 17.889], [6.744, 3.741, 19.578], [8.417, 7.878, 20.044], [1.406, 2.4, 22.203], [8.408, 2.402, 22.201], [3.156, 10.309, 23.298], [8.412, 3.767, 23.678], [6.571, 10.429, 17.528], [5.21, 2.918, 16.251], [3.155, 5.061, 23.304], [6.66, 1.283, 21.909], [8.323, 10.364, 19.395], [4.908, 6.209, 23.729], [8.41, 9.016, 23.67], [4.864, 6.573, 18.23], [3.156, 9.061, 21.712], [3.161, 7.646, 18.357], [10.452, 8.807, 16.177], [6.953, 3.721, 16.081], [1.581, 9.66, 15.3], [7.51, 1.646, 12.332], [8.593, 2.442, 16.003], [1.522, 4.232, 15.509], [3.585, 2.612, 14.03], [10.355, 3.692, 16.317], [4.031, 0.49, 16.034], [0.516, 9.421, 12.54], [2.252, 4.711, 11.955], [5.245, 6.088, 13.093], [6.905, 2.394, 18.001], [6.388, 8.698, 15.293], [7.056, 5.047, 17.665], [2.757, 5.845, 15.774], [9.999, 7.812, 18.04], [6.672, 7.669, 18.105]]}, "run_times": ["melt and quench of 2 cells with the learned potential PET-MAD, 64 runs (162 atoms): 2,123 to 4,220 s each on 4 vCPUs (AMD EPYC, Intel Xeon).", "r²SCAN relaxation, 127 runs (162 atoms): 100 to 1,238 s each on 16 vCPUs (AMD EPYC, Intel Xeon).", "HSE06 single point, 4 runs (162 atoms): 411 to 592 s each on 16 vCPUs (AMD EPYC)."]}